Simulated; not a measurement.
{"formula": "Sr2HIO6", "space_group": "P1", "property": "Bader charges", "method": {"name": "r²SCAN, with Bader's analysis of the density", "program": "our DFT code", "known_error": "In our tests on over 100 crystals, our DFT code's and VASP's mean charges of an element differed by 0.01 e in the median, and by about 0.3 e at most, in perchlorates, where our DFT code's match a calculation with all the electrons."}, "notes": ["A Bader charge is not an oxidation state: in a salt it's usually smaller, and in an alloy it also counts how the atoms share the space.", "Our own script averages the atoms' charges, and gives any maximum of the density on a bond between two like atoms of a non-metal or metalloid to those atoms.", "The values leave out spin–orbit coupling.", "The remaining notes are on the crystal's structure and ground state.", "The gap in r²SCAN is typically 20 to 30% too narrow, by our tests."], "values": {"mean_charges_e": {"Sr": 1.67, "H": 0.61, "I": 3.56, "O": -1.25}, "mean_basin_volumes_Å3": {"Sr": 16.8, "H": 2.0, "I": 8.5, "O": 14.7}}, "structure": {"cell": {"a": 5.353, "b": 5.74, "c": 5.742, "alpha": 61.59, "beta": 64.72, "gamma": 61.97}, "sites": [["Sr", "1a", 0, 0, 0], ["Sr", "1a", 0.4774, 0.5414, 0.5203], ["H", "1a", 0.8507, 0.5566, 0.9596], ["I", "1a", 0.2387, 0.268, 0.2614], ["O", "1a", 0.0173, 0.5524, 0.4136], ["O", "1a", 0.0473, 0.5478, 0.9332], ["O", "1a", 0.4044, 0.0325, 0.549], ["O", "1a", 0.449, 0.0098, 0.0765], ["O", "1a", 0.518, 0.4483, 0.0382], ["O", "1a", 0.9284, 0.1371, 0.4152]], "relaxed_in": "r²SCAN", "starting_structure": "a calculated one from the Alexandria database"}, "ground_state": {"method": "r²SCAN", "program": "our DFT code", "energy_above_hull_meV_per_atom": 19, "magnetic_order": "none"}, "run_times": {"this_property": ["Our DFT code, r²SCAN single point with Bader charges (10 atoms, 7×7×7 k-mesh): 13 s on 16 vCPUs (Intel Xeon)."]}}